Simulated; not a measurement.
{"formula": "Ti2V3Cr", "space_group": "R-3m", "property": "magnetic ground state among collinear orders", "method": {"name": "r²SCAN", "program": "dft", "known_error": "On metals of V to Ni other than oxides and halides in our tests, it told rightly whether a magnet has a net moment or is an antiferromagnet in 82 of 96, made strong magnets' net moments 14% too large on average, and gave moments to 13 of 22 that have no magnetic order. Its competing phases and elements may have used any of our builds. Put on one zero, their energies agreed within 0.13 meV per atom in nine of ten, but about one magnetic run in fifty ended in another state."}, "notes": ["The moments are spins alone, and a site's is that within a sphere whose radius is about 0.4 of its atom's shortest bond.", "Moments that are too large can reverse the polarisation's sign, as they do in iron.", "r²SCAN puts the magnetic metals Cr, Fe and Co too low in energy beside many of their compounds, so one that has been made can seem unstable, most of all where that element is among its competing phases.", "In our tests r²SCAN made most magnetic metals' net moments too large, a few by over half. A weak moment can be several times too large, and even a large one may not be real."], "caution": "Some of these results are doubtful; see the notes after them.", "values": {"magnetic_order": "ferrimagnetic", "kind_of_order_is_decided_in_this_method": false, "net_moment_μB_per_formula_unit": 2.01, "magnetisation_T": 0.27, "site_moments_μB": {"Ti": 0.34, "V": 0.65, "Cr": -1.39}, "spin_polarisation_at_fermi_level_percent": -63, "list_of_orders": [{"order": "the ground state's order (spins opposed in all of the Cr–V pairs at 2.46 Å and all at 4.35 Å)", "energy_meV_per_magnetic_atom": 0}, {"order": "spins opposed in all of the Cr–V pairs at 2.46 Å and half at 4.35 Å (0.5 μB on only 2/3 of the V and 1.0 μB on Cr)", "energy_meV_per_magnetic_atom": 22}, {"order": "spins opposed in all of the Cr–V pairs at 2.46 Å and none at 4.35 Å (0.2 μB on only 1/3 of the V and 0.2 μB on Cr)", "energy_meV_per_magnetic_atom": 25}, {"order": "no moments", "energy_meV_per_magnetic_atom": 25}]}, "structure": {"cell": {"a": 5.068, "c": 11.903}, "sites": [["Ti", "6c", 0, 0, 0.3742], ["V", "9d", 0.5, 0, 0.5], ["Cr", "3a", 0, 0, 0]], "relaxed_in": "r²SCAN", "starting_structure": "a guess, made by putting other elements into a known structure and scaling its cell"}, "ground_state": {"method": "r²SCAN", "program": "dft", "energy_above_hull_meV_per_atom": 83}, "notes_on_the_results": {"notes": ["By their coarse meshes of k-points, the list's energies can be several meV off.", "The polarisation is averaged over about 0.1 eV, and is negative since it favours the minority spin.", "The magnetic order is undecided, since the lowest states are too close to rank with confidence. One of them has no moments, and the values are for another. Spins are opposed in all of the Cr–V pairs at 2.46 Å and in none of the V–V pairs at 2.53 Å.", "No state is clearly lower than this one, of those found from 17 collinear starts. The list's distances and energies, per V or Cr atom, are from rougher runs with fewer k-points, on the structure relaxed from parallel spins. Some spins of a parallel start turned over by themselves, so there is no relaxed parallel state to compare with."]}}